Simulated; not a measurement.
{"material": "GaN with Fe on 8.33% of the cation sites, stress-free", "wanted": "its permittivity, stiffness and piezoelectric constants", "series": ["GaN with 4 X on cation sites, in a cell of 48 formula units, stress-free: the element X changes", "GaN with n Fe on cation sites, in a cell of 48 formula units, stress-free: the number n changes"], "method": "Plane-wave PAW DFT in our DFT code, at 0 K, in a neutral periodic cell of 48 formula units, Ga44Fe4N48, with a smooth cutoff centred at 570 eV (510 in HSE06). Structures were searched with the learned potential PET-MAD, and relaxed on the forces of r²SCAN+rVV10. The cations are in one fixed quasi-random arrangement. The cell's a and c are relaxed, and it keeps its hexagonal shape. The moments of Fe start high and parallel, and there is no Hubbard U. Values in r²SCAN, PBEsol, LDA and HSE06 are each relaxed again in that functional, on its own lattice. Gaps are between the last filled and the first empty level on four k-points that include Γ, after a search for lower electronic states. Optical permittivities and Born charges are by perturbation theory, on k-points that our DFT code refines. The ions' harmonic response, the stiffness and the Berry phases are by finite differences on a shifted 2×2×2 k-mesh, and in HSE06 on those four points.", "definitions": "Permittivities are relative and at fixed strain, stiffnesses are at fixed field, and piezoelectric constants are the proper ones. All are those of one domain, with no part from moving walls, hopping defects or a change of phase. Axis 3 is c, from a cation to the anion that it bonds along c, and the tensors are averaged about it. d33f = e33/C33 and e31f = e31 − e33·C13/C33 are a clamped film's, kt² = e33²/(e33² + ε₀·ε33·C33), and the sound speed is the longitudinal one at open circuit. The effective polar frequency is that at which one vibration with all the Born charges' strength would give the ions' part of the permittivity. The shifts are means along axis 3, for a field or a strain along it, and linearity is tested only there. Coordinations are Hoppe's effective ones.", "known_errors": ["Mean errors of r²SCAN+rVV10 against measurements at room temperature, with marks that were set beforehand: undoped wurtzites' stiffness, 5% on 15 values (mark 10%); undoped wurtzites' piezoelectric constants, 17% on 6 values (mark 20%); undoped wurtzites' static permittivity, 8% on 5 values (mark 15%); d33 in wurtzite alloys other than AlScN, 57% on 4 values (mark 30%), which misses; their gain in d33, 37% on 6 changes with doping (mark 50%); wurtzites' optical permittivity, 12% on 11 values (mark 10%) and 37% on 5 changes with doping (mark 50%), which misses.", "For GaN alone, the sizes were off by these amounts: static permittivity +0 to +1% (2 values); stiffness −2 to +5% (5 values); optical permittivity +1% (1 value).", "Most alloys' measured values are films' or resonators', and laboratories differ by up to about half, so that error may not all be the method's. Strained films, GaN's piezoelectric constants and hosts other than AlN, GaN and ZnO weren't checked against measurements.", "Against denser k-meshes, in three alloys, the semilocal permittivities, stiffnesses and e33 moved by 0.2% at most, and the shears' e by under 2%.", "In 8 polar cells VASP, along our DFT code's patterns of shifts, differed on average by 12.6% in the ions' part of ε33, 1.2% in e33 and 0.3% in C33.", "In 12 nitride alloys, the standard deviation between two or three quasi-random arrangements was 0 to 8% in e33, 1 to 12% in d33f and 0 to 5% in ε33."], "doubts": ["Some of these results are doubtful; see the notes after them."], "phases": {"wurtzite": {"static_permittivity_33": {"r²SCAN+rVV10": 11.11, "r²SCAN": 11.2, "PBEsol": 12.11, "HSE06": 10.69}, "static_permittivity_11": {"r²SCAN+rVV10": 10.03, "r²SCAN": 10.09, "PBEsol": 10.9, "HSE06": 9.61}, "optical_permittivity_33": {"r²SCAN+rVV10": 5.93, "r²SCAN": 5.92, "PBEsol": 6.66, "HSE06": 5.45}, "optical_permittivity_11": {"r²SCAN+rVV10": 5.75, "r²SCAN": 5.74, "PBEsol": 6.44, "HSE06": 5.31}, "e33_C_per_m2": {"r²SCAN+rVV10": 0.78, "r²SCAN": 0.72, "PBEsol": 0.75, "HSE06": 0.76}, "e31_C_per_m2": {"r²SCAN+rVV10": -0.43, "r²SCAN": -0.39, "PBEsol": -0.42, "HSE06": -0.4}, "e15_C_per_m2": {"r²SCAN+rVV10": -0.28, "r²SCAN": -0.26, "PBEsol": -0.26, "HSE06": -0.27}, "d33_pm_per_V": {"r²SCAN+rVV10": 2.8, "r²SCAN": 2.6, "PBEsol": 2.9, "HSE06": 2.7}, "d31_pm_per_V": {"r²SCAN+rVV10": -1.5, "r²SCAN": -1.4, "PBEsol": -1.5, "HSE06": -1.4}, "d15_pm_per_V": {"r²SCAN+rVV10": -3.1, "r²SCAN": -2.8, "PBEsol": -3.1, "HSE06": -2.8}, "d33f_pm_per_V": {"r²SCAN+rVV10": 2.01, "r²SCAN": 1.88, "PBEsol": 2.03, "HSE06": 1.98}, "e31f_C_per_m2": {"r²SCAN+rVV10": -0.64, "r²SCAN": -0.58, "PBEsol": -0.62, "HSE06": -0.6}, "thickness_coupling_kt2_percent": {"r²SCAN+rVV10": 1.6, "r²SCAN": 1.3, "PBEsol": 1.4, "HSE06": 1.6}, "C33_GPa": {"r²SCAN+rVV10": 388, "r²SCAN": 383, "PBEsol": 366, "HSE06": 386}, "C11_GPa": {"r²SCAN+rVV10": 352, "r²SCAN": 349, "PBEsol": 331, "HSE06": 357}, "C12_GPa": {"r²SCAN+rVV10": 138, "r²SCAN": 134, "PBEsol": 130, "HSE06": 135}, "C13_GPa": {"r²SCAN+rVV10": 104, "r²SCAN": 100, "PBEsol": 99, "HSE06": 102}, "C44_GPa": {"r²SCAN+rVV10": 92, "r²SCAN": 93, "PBEsol": 86, "HSE06": 96}, "sound_speed_along_c_km_per_s": {"r²SCAN+rVV10": 8.07, "r²SCAN": 8.04, "PBEsol": 7.86, "HSE06": 8.08}, "gap_eV": {"r²SCAN+rVV10": 1.41, "r²SCAN": 1.42, "PBEsol": 0.51, "LDA": 0.27, "HSE06": 2.86}, "lattice_constants_A": {"r²SCAN+rVV10": [3.181, 5.178], "r²SCAN": [3.188, 5.188], "PBEsol": [3.185, 5.186], "LDA": [3.155, 5.142], "HSE06": [3.19, 5.18]}, "no_value": {"LDA": "Its gap is under 0.3 eV, so no response was calculated."}, "what_explains_them_in_r²SCAN+rVV10": {"c_over_a": 1.628, "mean_u": 0.3769, "least_and_most_buckling_of_a_column_A": [0.62, 0.64], "volume_per_cation_site_A3": 22.69, "density_g_per_cm3": 6.043, "by_element": {"Ga": {"coordination": 4.0, "bond_A": 1.944, "bader_charge_e": 1.67, "born_charge_11_33_e": [2.67, 2.8], "shift_against_N_pm_per_MV_per_cm": 0.24, "shift_against_N_pm_per_percent_of_strain": 0.85}, "Fe": {"coordination": 4.0, "bond_A": 1.964, "bader_charge_e": 1.54, "born_charge_11_33_e": [2.26, 2.53], "shift_against_N_pm_per_MV_per_cm": 0.21, "shift_against_N_pm_per_percent_of_strain": 1.2}, "N": {"coordination": 4.0, "bond_A": 1.946, "bader_charge_e": -1.66, "born_charge_11_33_e": [-2.63, -2.77]}}, "moment_muB": 20.0, "effective_polar_frequency_11_33_per_cm": [551, 527], "ions'_part_of_the_permittivity_33": {"linear": 5.18, "between fields of ±1 MV/cm": 5.19}, "with_the_ions_clamped": {"e33_C_per_m2": -0.93, "C33_GPa": 455}, "ions'_part_of_e33_C_per_m2": {"linear": 1.71, "between strains of ±0.5%": 1.71}}}}, "changes": {"from": "GaN, stress-free", "the wurtzite phase's static permittivity along c": {"r²SCAN+rVV10": 0.57, "r²SCAN": 0.57, "PBEsol": 0.92, "HSE06": 0.41, "methods_agree_on_the_sign": "yes"}, "the wurtzite phase's e33, in C/m²": {"r²SCAN+rVV10": -0.01, "r²SCAN": -0.01, "PBEsol": 0.0, "HSE06": -0.01, "methods_agree_on_the_sign": "too close to tell"}, "the wurtzite phase's d33 with its plane clamped, in pm/V": {"r²SCAN+rVV10": 0.05, "r²SCAN": 0.06, "PBEsol": 0.07, "HSE06": 0.06, "methods_agree_on_the_sign": "too close to tell"}, "the wurtzite phase's thickness coupling kt², in %": {"r²SCAN+rVV10": 0.0, "r²SCAN": -0.1, "PBEsol": -0.1, "HSE06": 0.0, "methods_agree_on_the_sign": "too close to tell"}, "the wurtzite phase's C33, in GPa": {"r²SCAN+rVV10": -16, "r²SCAN": -16, "PBEsol": -16, "HSE06": -15, "methods_agree_on_the_sign": "yes"}}, "r²SCAN+rVV10_structure_of_the_wurtzite_phase": {"cell_A": [[9.544, 0.0, 0.0], [0.0, 11.02, 0.0], [0.0, 0.0, 10.355]], "fractional_positions": {"Ga": "0.9998 0.0001 0.0003; 0.1665 0.2499 0.0000; 0.0002 0.1667 0.2503; 0.1663 0.4166 0.2496; 0.9997 0.0001 0.5003; 0.1663 0.2500 0.5003; 0.0000 0.1667 0.7501; 0.1661 0.4167 0.7504; 0.9998 0.5001 0.0001; 0.1664 0.7500 0.0002; 0.0000 0.6666 0.2503; 0.1664 0.9165 0.2498; 0.9997 0.5001 0.5004; 0.1663 0.7500 0.5003; 0.9999 0.6665 0.7500; 0.1660 0.9167 0.7504; 0.3333 0.9999 0.9999; 0.5000 0.2497 0.0000; 0.3330 0.1668 0.2497; 0.5000 0.4163 0.2493; 0.5004 0.2494 0.4997; 0.3330 0.1667 0.7502; 0.3330 0.5001 0.9995; 0.4999 0.7501 0.9996; 0.3331 0.6668 0.2496; 0.5001 0.9170 0.2499; 0.5000 0.7501 0.5003; 0.3328 0.6674 0.7503; 0.5002 0.9168 0.7501; 0.6668 0.0000 0.0001; 0.8333 0.2500 0.0002; 0.6669 0.1667 0.2500; 0.8337 0.4164 0.2502; 0.6671 0.0000 0.5003; 0.8334 0.2500 0.5000; 0.6671 0.1662 0.7502; 0.8337 0.4163 0.7503; 0.6669 0.5000 0.9997; 0.8336 0.7502 0.9998; 0.8335 0.9171 0.2503; 0.6675 0.4999 0.4999; 0.8336 0.7503 0.5002; 0.6668 0.6671 0.7498; 0.8336 0.9167 0.7503", "Fe": "0.3332 0.9999 0.4999; 0.5006 0.4163 0.7490; 0.3336 0.4998 0.4989; 0.6666 0.6668 0.2498", "N": "0.0001 0.0004 0.1885; 0.1665 0.2500 0.1882; 0.9999 0.1665 0.4386; 0.1648 0.4161 0.4377; 0.9999 0.0002 0.6886; 0.1665 0.2501 0.6885; 0.9999 0.1667 0.9384; 0.1663 0.4166 0.9388; 0.9998 0.5001 0.1884; 0.1664 0.7498 0.1884; 0.9998 0.6664 0.4386; 0.1648 0.9161 0.4379; 0.9997 0.4999 0.6886; 0.1661 0.7505 0.6885; 0.0000 0.6665 0.9383; 0.1663 0.9166 0.9388; 0.3330 0.0002 0.1884; 0.4999 0.2494 0.1884; 0.3331 0.1683 0.4378; 0.5021 0.4158 0.4378; 0.3329 0.9997 0.6897; 0.5002 0.2480 0.6878; 0.3332 0.1667 0.9386; 0.5000 0.4165 0.9391; 0.3332 0.5000 0.1883; 0.4985 0.7509 0.1876; 0.3333 0.6684 0.4377; 0.5018 0.9162 0.4380; 0.3307 0.5014 0.6896; 0.4998 0.7502 0.6887; 0.3330 0.6669 0.9386; 0.5002 0.9168 0.9385; 0.6668 0.0001 0.1884; 0.8336 0.2497 0.1885; 0.6672 0.1663 0.4383; 0.8336 0.4164 0.4384; 0.6670 0.9997 0.6885; 0.8333 0.2499 0.6884; 0.6668 0.1666 0.9385; 0.8335 0.4165 0.9385; 0.6670 0.4984 0.1879; 0.8349 0.7510 0.1879; 0.6669 0.6666 0.4396; 0.8335 0.9167 0.4385; 0.6687 0.5007 0.6881; 0.8337 0.7504 0.6887; 0.6668 0.6667 0.9383; 0.8333 0.9168 0.9385"}}, "notes_on_the_results": {"doubts": ["In PBEsol the wurtzite phase's gap is under 0.6 eV, where a functional's error in the gap can weigh heavily on the responses."]}, "run_times": ["one phase's search with PET-MAD, and its r²SCAN+rVV10 relaxations in our DFT code, 2 runs (96 atoms): 125 to 169 s each on 8 vCPUs (AMD EPYC, Intel Xeon).", "r²SCAN+rVV10 relaxations and responses to fields and strains, for 1 phase, in our DFT code (96 atoms): 5,768 s on 16 vCPUs (Intel Xeon).", "the phases relaxed again in r²SCAN, in our DFT code, with steps from PET-MAD (96 atoms): 341 s on 8 vCPUs (Intel Xeon).", "r²SCAN relaxations and responses to fields and strains, for 1 phase, in our DFT code (96 atoms): 2,781 s on 16 vCPUs (AMD EPYC).", "the phases relaxed again in PBEsol, in our DFT code, with steps from PET-MAD (96 atoms): 53 s on 8 vCPUs (Intel Xeon).", "PBEsol relaxations and responses to fields and strains, for 1 phase, in our DFT code (96 atoms): 16,264 s on 16 vCPUs (Intel Xeon).", "the phases relaxed again in LDA, in our DFT code, with steps from PET-MAD (96 atoms): 67 s on 8 vCPUs (Intel Xeon).", "LDA relaxations and responses to fields and strains, for 1 phase, in our DFT code (96 atoms): 282 s on 16 vCPUs (Intel Xeon).", "HSE06 relaxations and responses to fields and strains, for 1 phase, in our DFT code (96 atoms): 17,768 s on 16 vCPUs (AMD EPYC)."]}